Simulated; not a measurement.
{"formula": "TmCd", "space_group": "Pm-3m", "property": "relaxed structure and ground state", "method": {"name": "optB88-vdW", "program": "VASP 6.6.1", "in_general": "The crystal is relaxed with density functional theory in VASP, a plane-wave PAW code, using optB88-vdW, a nonlocal van der Waals functional, with spin. DFT starts from a learned potential's guess (PET-MAD or PET-OMat) where that lies near the starting structure, and from the starting structure too where the guess goes far. A few collinear magnetic orders are tried wherever a moment survives, and the relaxation keeps the starting symmetry unless such an order lowers it. All this is at 0 K, for perfectly ordered crystals, without zero-point energy, spin–orbit coupling or a Hubbard U. VASP gives the energies, forces and stresses, and our own optimiser moves the atoms and the cell, with the stress corrected for the finite cutoff.", "caveats": ["Holding 4f in the core can leave false steps in formation energy against La and Lu, which keep it in the valence. We haven't measured them in optB88-vdW. A frozen 4f shell overstates the lanthanides' contraction. In our r²SCAN tests against measured cells, insulators' volumes were typically 2% too large with Pr or Nd and 1 to 2% too small with Dy to Tm, against 0.5% too large with Y, La or Lu.", "Our PAW files hold the 4f electrons of Tm in the core, as those of a trivalent ion, so its 4f moments and levels are left out unless a method treats that shell by name."]}, "notes": ["Tm is calculated as trivalent, with its 4f electrons held in the core, so their moment and levels are left out.", "Holding 4f in the core can leave false steps in formation energy against La and Lu, which keep it in the valence. We haven't measured them in optB88-vdW. A frozen 4f shell overstates the lanthanides' contraction. In our r²SCAN tests against measured cells, insulators' volumes were typically 2% too large with Pr or Nd and 1 to 2% too small with Dy to Tm, against 0.5% too large with Y, La or Lu."], "structure": {"cell": {"a": 3.671}, "sites": [["Tm", "1a", 0, 0, 0], ["Cd", "1b", 0.5, 0.5, 0.5]], "relaxed_in": "optB88-vdW", "starting_structure": "a measured one from the Crystallography Open Database", "before_relaxation": {"space_group": "Pm-3m", "cell": {"a": 3.645}, "sites": [["Tm", "1a", 0, 0, 0], ["Cd", "1b", 0.5, 0.5, 0.5]]}}, "values": {"volume_Å3_per_atom": 24.74, "density_g_per_cm3": 9.44, "formation_energy_eV_per_atom": -0.331, "band_gap_eV": 0.0, "magnetic_order_without_4f_moments": "none"}, "measured": ["Measured at an unlisted temperature: a = 3.645 Å (Dopovidi Akademii Nauk Ukrains'koi RSR, page 1025, 1966; COD 1524774). The relaxed volume is 2.2% larger."], "notes_on_the_results": {"notes": ["Relaxed TmCd: space group Pm-3m, 2 atoms in the primitive cell, 24.74 Å³ per atom, 9.44 g/cm³", "Neighbours: Tm has 8 Cd at 3.18 Å and 6 Tm at 3.67 Å. Cd has 8 Tm at 3.18 Å and 6 Cd at 3.67 Å.", "Formation energy: −0.331 eV per atom, from hcp Tm (space group P6_3/mmc) and hcp Cd (space group P6_3/mmc).", "Magnetism: no moments. No lower state came from starting with parallel spins. Tm's 4f moment is left out, since its 4f electrons are held in the core.", "Band gap (optB88-vdW): none, so it is a metal. The density of states at the Fermi level, averaged over about 0.1 eV, is 0.94 per eV per atom."]}, "run_times": {"this_calculation": ["The learned potential PET-OMat, first guess at the structure, which DFT may not use (2 atoms): 10 s on 4 vCPUs (Intel Xeon).", "VASP, optB88-vdW single point, 3 runs (2 atoms, light settings): from 11 s (5×5×5 k-mesh, spin-polarised) to 18 s (864 k-points, spin-polarised) on 16 vCPUs, summing to 40 s.", "The learned potential PET-OMat, finite-difference Hessian to precondition DFT's relaxation, 2 runs (2 atoms): 11 to 12 s each on 4 vCPUs (Intel Xeon).", "VASP, optB88-vdW relaxation, 2 runs (2 atoms, 3 steps): 25 s (11×11×11 k-mesh) and 44 s (2,000 k-points) on 16 vCPUs (Intel Xeon).", "VASP, optB88-vdW single point with band energies (2 atoms, 864 k-points, bands at 91 k-points): 62 s on 16 vCPUs (AMD EPYC).", "Together these used 48 vCPU-minutes."]}}